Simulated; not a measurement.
{"formula": "CuInGa2", "space_group": "Cmcm", "property": "Bader charges", "method": {"name": "r²SCAN, with Bader's analysis of the density", "program": "our DFT code", "known_error": "In our tests on over 100 crystals, our DFT code's and VASP's mean charges of an element differed by 0.01 e in the median, and by about 0.3 e at most, in perchlorates, where our DFT code's match a calculation with all the electrons."}, "notes": ["A Bader charge is not an oxidation state: in a salt it's usually smaller, and in an alloy it also counts how the atoms share the space.", "Our own script averages the atoms' charges, and gives any maximum of the density on a bond between two like atoms of a non-metal or metalloid to those atoms.", "Electrons between the atoms, as in an electride, count as an atom's unless the density has a maximum there."], "values": {"mean_charges_e": {"Cu": -0.4, "In": 0.4, "Ga": 0.0}, "mean_basin_volumes_Å3": {"Cu": 14.8, "In": 20.4, "Ga": 17.5}}, "structure": {"cell": {"a": 3.931, "b": 9.356, "c": 7.629}, "sites": [["Cu", "4c", 0, 0.2253, 0.25], ["In", "4c", 0, 0.9421, 0.25], ["Ga", "8f", 0, 0.3548, 0.5455]], "relaxed_in": "r²SCAN", "starting_structure": "a calculated one from the Alexandria database"}, "ground_state": {"method": "r²SCAN", "program": "our DFT code", "energy_above_hull_meV_per_atom": 95, "magnetic_order": "none"}, "run_times": {"this_property": ["Our DFT code, r²SCAN single point with Bader charges (8 atoms, 640 k-points): 40 s on 4 vCPUs (AMD EPYC)."]}}